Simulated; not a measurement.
{"formula": "Mn2VGa", "space_group": "Fm-3m", "property": "Bader charges", "method": {"name": "r²SCAN, with Bader's analysis of the density", "program": "our DFT code", "known_error": "In our tests on over 100 crystals, our DFT code's and VASP's mean charges of an element differed by 0.01 e in the median, and by about 0.3 e at most, in perchlorates, where our DFT code's match a calculation with all the electrons."}, "notes": ["A Bader charge is not an oxidation state: in a salt it's usually smaller, and in an alloy it also counts how the atoms share the space.", "Our own script averages the atoms' charges, and gives any maximum of the density on a bond between two like atoms of a non-metal or metalloid to those atoms.", "Electrons between the atoms, as in an electride, count as an atom's unless the density has a maximum there.", "The remaining notes are on the crystal's structure and ground state.", "r²SCAN can give a metal moments that are too large, or that the real one lacks, and can choose the wrong order.", "r²SCAN's large moments on Mn made several metals' volumes over 5% too large in our tests."], "values": {"mean_charges_e": {"Mn": 0.01, "V": 0.57, "Ga": -0.59}, "mean_basin_volumes_Å3": {"Mn": 13.5, "V": 12.2, "Ga": 16.1}}, "structure": {"cell": {"a": 6.052}, "sites": [["Mn", "8c", 0.25, 0.25, 0.25], ["V", "4a", 0, 0, 0], ["Ga", "4b", 0.5, 0.5, 0.5]], "relaxed_in": "r²SCAN", "starting_structure": "a calculated one from the Materials Project"}, "ground_state": {"method": "r²SCAN", "program": "our DFT code", "energy_above_hull_meV_per_atom": 0, "magnetic_order": "ferrimagnetic"}, "run_times": {"this_property": ["Our DFT code, r²SCAN single point with Bader charges (4 atoms, 16×16×16 k-mesh, spin-polarised): 14 s on 4 vCPUs (AMD EPYC)."]}}